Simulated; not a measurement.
{"formula": "CeZrV2O6", "space_group": "R3", "property": "orbital make-up of the electronic states", "method": {"name": "r²SCAN+U (U = 1 eV on Ce and 1 eV on V), with Löwdin's projections of the states", "program": "dft", "known_error": "We haven't tested it with a U on an f shell, and without a U another choice of orbitals often changes a share by 10 to 60% of itself, and typically moves a centre by 0.1 eV, or by 0.3 for an early metal's d and 0.7 for a metal's p."}, "notes": ["The DFT code projects the states on free atoms' orbitals, made orthogonal by Löwdin's method, and our own script averages over energy, so counts and shares are approximate.", "A shell's centre is the mean energy of the middle 80% of its filled states, over all its element's atoms, and its marks are the means around their 10% and 90% points. Its count includes its share of the bonds, so a formally empty shell has one too.", "What a shell has below the lowest energy that is counted, as in the 2s bands of N, O and F, is left out, so its count can be short.", "Energies are from the valence-band top, and states are counted down to −12 eV. A shell may have gaps between its marks, so its centre is a mean and needn't be a level. Weight in a distant band can pull a mark far out, and the centre too.", "The U lowers the filled states of the shell that it acts on and raises the empty ones, so these figures depend on its size.", "The shares of the highest filled and the lowest empty state are means over any states that are degenerate with them. Those within 0.3 eV can differ, since a flatter band nearby can outweigh that state.", "The rest of the states lies in shells that aren't named, such as most elements' outer s, or in no orbital, as between the atoms. Most metals' empty p shells aren't projected on, so their neighbours' counts and shares take in part of that weight.", "The d shell of Ce is wide enough to take in part of the neighbours' states, so its weight in the filled states can be too high.", "These states are calculated without spin–orbit coupling, which would split Ce 4f.", "The remaining notes are on the crystal's structure and ground state.", "In our tests on oxides, the gap in r²SCAN with a U missed measured ones by 0.5 eV on average, and was about as often too wide as too narrow.", "r²SCAN+U can choose the wrong magnetic order, or give one to a crystal that really has none."], "caution": "The crystal's structure or ground state is in some doubt; see the notes after the results.", "structure": {"cell": {"a": 5.428, "c": 14.36}, "sites": [["Ce", "3a", 0, 0, 0], ["Zr", "3a", 0, 0, 0.4813], ["V", "3a", 0, 0, 0.2732], ["V", "3a", 0, 0, 0.7781], ["O", "9b", 0.0148, 0.3133, 0.8654], ["O", "9b", 0.0188, 0.5982, 0.0414]], "relaxed_in": "r²SCAN+U (U = 1 eV on Ce and 1 eV on V)", "starting_structure": "a calculated one from the Alexandria database"}, "values": {"filled_shells": {"Ce 5d": {"electrons_per_atom": 1.2, "centre_eV": -5.45, "lower_mark_eV": -6.8, "upper_mark_eV": -3.0}, "Ce 4f": {"electrons_per_atom": 1.2, "centre_eV": -0.4, "lower_mark_eV": -4.2, "upper_mark_eV": 0.0}, "Zr 4d": {"electrons_per_atom": 1.8, "centre_eV": -5.83, "lower_mark_eV": -6.9, "upper_mark_eV": -3.6}, "V 3d": {"electrons_per_atom": 3.3, "centre_eV": -2.21, "lower_mark_eV": -6.1, "upper_mark_eV": -0.4}, "O 2p": {"electrons_per_atom": 4.9, "centre_eV": -4.99, "lower_mark_eV": -6.6, "upper_mark_eV": -3.6}}, "shares_within_0.3_eV_of_the_valence_band_top_percent": {"Ce 4f": 89, "V 3d": 8, "O 2p": 2, "Ce 5d": 1}, "shares_within_0.3_eV_of_the_conduction_band_bottom_percent": {"V 3d": 80, "O 2p": 10, "Zr 4d": 4, "Ce 4f": 3, "Ce 5d": 1, "the rest": 1}, "shares_of_the_highest_filled_state_percent": {"Ce 4f": 87, "V 3d": 10, "O 2p": 2, "Ce 5d": 1}, "shares_of_the_lowest_empty_state_percent": {"V 3d": 79, "O 2p": 10, "Zr 4d": 5, "Ce 4f": 3, "Ce 5d": 1, "the rest": 1}}, "ground_state": {"method": "r²SCAN+U", "program": "dft", "energy_above_hull_meV_per_atom": 66, "magnetic_order": "antiferromagnetic"}, "notes_on_the_results": {"notes": ["The remaining notes are on the crystal's structure and ground state.", "Against the structure on which the magnetic orders were first compared, the lowest one's relaxation shifts atoms by up to 0.11 Å.", "The electrons with a U may settle in several states, and this is the lowest that a search found in this cell."]}, "run_times": {"this_property": ["r²SCAN+U single point with density of states (20 atoms, 7×7×7 k-mesh, 12×12×12 k-mesh for the density of states, spin-polarised): 7.6 min on 16 vCPUs (Intel Xeon)."]}}